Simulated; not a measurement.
{"formula": "Bi2O2(SO4)", "space_group": "C2/c", "property": "point defect", "of": {"defect": "interstitial H"}, "method": {"name": "HSE06 supercell at one k-point, with the atoms held where r²SCAN left them after a search in PBEsol, and corrected for its size", "program": "VASP 6.6.1, with our DFT code for the band gap and the permittivities, and pydefect 0.10.1 for the correction", "known_error": "Hydrogen's levels were 0.09 eV from measured ones on average in eight semiconductors, though in wide gaps it came out deep where a shallow state is also seen."}, "notes": ["Charges from +1 to −1 were calculated, in a supercell of 90 atoms whose images lie 9.5 Å apart. There, at one mean-value k-point, away from Γ, VASP relaxed eleven defect structures with PBEsol, and then, with r²SCAN, the best at each charge that the defect held. A relaxation stops, often at its first step in the second functional, once it is predicted to gain under 4 meV more in the first or 8 meV in the second, and that gain is counted. One that runs out of steps may have up to 50 meV left. The size correction (after Kumagai and Oba) uses a static permittivity of 23 to 59 by axis.", "Only its likeliest places were calculated, so a lower one may have been missed. Only the nearest neighbours are listed, so longer bonds may be left out.", "In such a compound of Bi, HSE06's gap may be too wide as well as too narrow, and the levels' depths err with it.", "The remaining notes are on the crystal's structure and ground state.", "With spin–orbit coupling a gap in r²SCAN is usually too narrow, so it needn't be nearer the real one than the gap without."], "structure": {"cell": {"a": 14.227, "b": 4.229, "c": 8.191, "beta": 106.66}, "sites": [["Bi", "8f", 0.1678, -0.0115, 0.0833], ["S", "4e", 0, 0.4499, 0.25], ["O", "8f", 0.0084, 0.246, 0.4006], ["O", "8f", 0.09, 0.3561, 0.7826], ["O", "8f", 0.248, 0.4735, 0.622]], "relaxed_in": "r²SCAN", "starting_structure": "a calculated one from the Open Quantum Materials Database"}, "values": {"host_band_gap_eV": 4.04, "stable_charges": [1, -1], "transition_levels": [{"charges": "+1/-1", "above_valence_band_eV": 3.26, "below_conduction_band_eV": 0.77}]}, "ground_state": {"method": "r²SCAN", "program": "our DFT code", "energy_above_hull_meV_per_atom": 0, "magnetic_order": "none"}, "notes_on_the_results": {"notes": ["VASP then ran HSE06 on four of the defect's structures and on the perfect cell, with the atoms held. Those are the states that were stable in r²SCAN or might become so, and the hybrid hasn't tested any other charge. The valence-band top is the perfect cell's highest level, moved by r²SCAN's step from its k-point to the true top, and the gap of 4.0 eV is HSE06's by our DFT code. These values leave out spin–orbit coupling, which narrows the ground state's gap by 0.65 eV.", "As the Fermi level rises through the gap, the defect's charge goes from +1 to −1. (+1/−1) lies 3.26 eV above the valence-band top and 0.77 eV below the conduction-band bottom. It takes more than one electron at once (negative U), and there the charge 0 lies 0.62 eV higher.", "Counting from the valence-band top, the study from r²SCAN's energies, in the same gap, has (+1/−1) at 3.20 eV.", "At a charge of +1, it has 2 O at 1.17 to 1.23 Å. At a charge of −1, it has 2 Bi at 1.85 to 2.18 Å and 2 O at 2.22 to 2.25 Å.", "The remaining notes are on the crystal's structure and ground state.", "Without spin–orbit coupling, a wide gap in r²SCAN of an oxide of Bi is typically within about 10% of the measured edge of absorption."]}, "run_times": {"this_property": ["Our DFT code, r²SCAN single point (18 atoms, 36 k-points): 14 s on 4 vCPUs (Intel Xeon Platinum 8259CL).", "Our DFT code, HSE06 single point with band energies (18 atoms, 25 k-points, bands at 5 k-points): 57 s on 16 vCPUs (AMD EPYC).", "Our DFT code, r²SCAN single point with band energies (18 atoms, 80 k-points, bands at 4 k-points): 14 s on 4 vCPUs (AMD EPYC).", "Our DFT code, r²SCAN DFPT Γ-point phonons, permittivity and Born charges with their ground state (18 atoms, 36 k-points, further k-points of its own for the field's response): 30 s on 16 vCPUs (AMD EPYC).", "Our DFT code, r²SCAN DFPT Γ-point phonons with their ground state (18 atoms, 144 k-points): 60 s on 16 vCPUs (AMD EPYC).", "pydefect, finite-size charge corrections, 21 runs: 2 to 6 s each on 4 vCPUs, summing to 65 s.", "Its runs, timed or not, include those on the perfect crystal, and the semilocal search for the defect's structures."]}}